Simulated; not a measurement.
{"formula": "YZrCu2", "space_group": "P4/mmm", "property": "relaxed structure and formation energy", "method": {"name": "r²SCAN", "program": "dft", "known_error": "On alloys and other crystals with few anions or none in our tests, it missed measured formation enthalpies by 0.05 eV per atom and volumes by 1.5% on average. Its competing phases and elements may have used any of our builds. Put on one zero, their energies agreed within 0.13 meV per atom in nine of ten, but about one magnetic run in fifty ended in another state."}, "notes": ["A learned potential took the relaxation's first steps, and DFT finished it. No distortion of lower symmetry was looked for, except any that an order of spins or orbitals brings, so the crystal may be unstable against one.", "The hull is built from a list of measured and predicted phases of these elements, in the same method. Most of those were relaxed by a learned potential and then loosely by DFT, which in a few left the potential's cell as it was.", "In our tests the cohesive energies of 22 transition metals missed by 0.4 eV per atom on average, and a compound carries its elements' errors in proportion.", "The states at the Fermi level are averaged over about 0.1 eV.", "The formation energy is relative to hcp Y (ferromagnetic in r²SCAN, unlike the real metal; the moments lower that metal by about 40 meV per Y atom), ω-Zr (lower in r²SCAN than its usual form) and fcc Cu.", "Our list of phases has no other structure of this formula, so none was compared."], "caution": "Some of these results are doubtful; see the notes after them.", "values": {"formation_energy_eV_per_atom": -0.15, "energy_above_hull_meV_per_atom": 53, "cohesive_energy_eV_per_atom": 4.55, "band_gap_eV": 0.0, "states_at_fermi_level_per_eV_per_atom": 0.72, "unenhanced_sommerfeld_coefficient_mJ_per_K2_per_mol_of_atoms": 1.7, "density_g_per_cm3": 6.71, "volume_Å3_per_atom": 19.0, "magnetic_order": "antiferromagnetic", "kind_of_order_is_decided_in_this_method": false, "net_moment_μB_per_formula_unit": 0.0, "dimensions_of_bonding": 3, "is_polar": false, "nearest_neighbours_Å": {"Zr–Cu": 2.78, "Y–Cu": 3.06}, "neighbours": {"Y": "8 Cu at 3.06 Å, 4 Y at 3.36 Å and 2 Zr at 3.37 Å", "Zr": "8 Cu at 2.78 Å, 4 Zr at 3.36 Å and 2 Y at 3.37 Å", "Cu": "4 Zr at 2.78 Å, 5 Cu (1 at 2.90 and 4 at 3.36 Å) and 4 Y at 3.06 Å"}, "lowest_mixture_of_other_formulas": [{"formula": "YCu", "space_group": "Pnma", "share_of_atoms": 0.5, "formation_energy_eV_per_atom": -0.242, "structure_is_from": "the Materials Project"}, {"formula": "Zr7Cu10", "space_group": "Cmce", "share_of_atoms": 0.327, "formation_energy_eV_per_atom": -0.183, "structure_is_from": "the Materials Project"}, {"formula": "Zr2Cu", "space_group": "I4/mmm", "share_of_atoms": 0.173, "formation_energy_eV_per_atom": -0.128, "structure_is_from": "the Materials Project"}], "energy_above_that_mixture_meV_per_atom": 53}, "structure": {"cell": {"a": 3.356, "c": 6.749}, "sites": [["Y", "1a", 0, 0, 0], ["Zr", "1b", 0, 0, 0.5], ["Cu", "2h", 0.5, 0.5, 0.2851]], "relaxed_in": "r²SCAN", "before_relaxation": {"source": "a calculated one from the Alexandria database", "space_group": "P4/mmm", "cell": {"a": 3.383, "c": 6.762}, "sites": [["Y", "1a", 0, 0, 0], ["Zr", "1b", 0, 0, 0.5], ["Cu", "2h", 0.5, 0.5, 0.2818]]}}, "notes_on_the_results": {"notes": ["The magnetic order is undecided, since the lowest states are too close to rank with confidence. DFT often gives a metal weak moments that the real one lacks, so this one's may not be real."]}, "run_times": {"relaxation_and_ground_state": ["The learned potential PET-MAD, first guess at the structure, which DFT may not use (4 atoms): 14 s on 4 vCPUs (Intel Xeon).", "r²SCAN single point, 9 runs: from 4 s (4 atoms, 576 k-points, light settings) to 39 s (16 atoms, 144 k-points, spin-polarised, light settings) on 4 vCPUs (AMD EPYC), summing to 2.8 min.", "r²SCAN single point (8 atoms, 1,452 k-points, spin-polarised): 24 s on 16 vCPUs (AMD EPYC).", "r²SCAN relaxation (4 atoms, 486 k-points, spin-polarised, 6 steps): 20 s on 4 vCPUs (AMD EPYC).", "r²SCAN relaxation, 2 runs (4 atoms, spin-polarised, 5 steps): 19 s (2,744 k-points) and 21 s (2,904 k-points) on 16 vCPUs (AMD EPYC).", "r²SCAN single point with band energies (8 atoms, 1,452 k-points, bands at 162 k-points, spin-polarised): 25 s on 16 vCPUs (AMD EPYC).", "Together these used 37 vCPU-minutes."]}}